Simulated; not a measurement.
{"formula": "YZrIr4", "space_group": "F-43m", "property": "orbital make-up of the electronic states", "method": {"name": "r²SCAN, with Löwdin's projections of the states", "program": "our DFT code", "known_error": "In our tests on 61 crystals, our DFT code and VASP agreed within 0.05 eV on a centre and 1 point on a share nine times in ten, but another choice of orbitals often changes a share by 10 to 60% of itself, and typically moves a centre by 0.1 eV, or by 0.3 for an early metal's d and 0.7 for a metal's p."}, "notes": ["Our DFT code projects the states on free atoms' orbitals, made orthogonal by Löwdin's method, and our own script averages over energy, so counts and shares are approximate.", "A shell's centre is the mean energy of the middle 80% of its filled states, over all its element's atoms, and its marks are the means around their 10% and 90% points. Its count includes its share of the bonds, so a formally empty shell has one too.", "Energies are from the Fermi level, and states are counted down to −12 eV, or −17 for Y 4d and Zr 4d. A shell may have gaps between its marks, so its centre is a mean and needn't be a level. Weight in a distant band can pull a mark far out, and the centre too.", "Densities of states are of both spins, and are converged to about 5%, except beside narrow peaks and in dips. Those at the Fermi level are averaged over about 0.1 eV, so beside a steep edge they take in its tail.", "The rest of the states lies in shells that aren't named, such as most elements' outer s, or in no orbital, as between the atoms. Most metals' empty p shells aren't projected on, so their neighbours' counts and shares take in part of that weight.", "The d shell of Y is wide enough to take in part of the neighbours' states, so its weight in the filled states and at the Fermi level can be too high.", "These states are calculated without spin–orbit coupling, which would split Ir 5d."], "values": {"filled_shells": {"Y 4d": {"electrons_per_atom": 2.2, "centre_eV": -3.25, "lower_mark_eV": -6.0, "upper_mark_eV": -0.7}, "Zr 4d": {"electrons_per_atom": 2.9, "centre_eV": -2.84, "lower_mark_eV": -5.6, "upper_mark_eV": -0.6}, "Ir 5d": {"electrons_per_atom": 7.9, "centre_eV": -3.42, "lower_mark_eV": -5.8, "upper_mark_eV": -0.9}}, "states_at_the_fermi_level_per_eV_per_atom": 0.63, "mean_states_per_eV_per_atom_in_ranges_from_the_fermi_level": {"−1.5 to 0 eV": 0.91, "−0.3 to 0 eV": 0.49, "0 to 0.3 eV": 0.78, "0 to 1.5 eV": 0.85}, "shares_at_the_fermi_level_percent": {"Ir 5d": 57, "Zr 4d": 17, "Y 4d": 12, "the rest": 14}, "states_at_the_fermi_level_per_eV_per_atom_of_its_element": {"Y 4d": 0.44, "Zr 4d": 0.66, "Ir 5d": 0.54}}, "structure": {"cell": {"a": 7.46}, "sites": [["Y", "4a", 0, 0, 0], ["Zr", "4c", 0.25, 0.25, 0.25], ["Ir", "16e", 0.6251, 0.6251, 0.6251]], "relaxed_in": "r²SCAN", "starting_structure": "a calculated one from the Alexandria database"}, "ground_state": {"method": "r²SCAN", "program": "our DFT code", "energy_above_hull_meV_per_atom": 81, "magnetic_order": "none"}, "notes_on_the_results": {"notes": ["Within 1.5 eV of the Fermi level the density of states, per eV and atom and averaged over about 0.1 eV, is highest (1.48) at −0.55 eV. It stays above half of that from −0.72 to −0.38 eV. Within 1.5 eV of the Fermi level it is lowest (0.38) at −0.25 eV."]}, "run_times": {"this_property": ["Our DFT code, r²SCAN single point with density of states (6 atoms, 8×8×8 k-mesh, 15×15×15 k-mesh for the density of states): 42 s on 4 vCPUs (Intel Xeon)."]}}